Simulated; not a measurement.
{"formula": "HfRh6Zn5", "space_group": "Cmmm", "property": "Bader charges", "method": {"name": "r²SCAN, with Bader's analysis of the density", "program": "our DFT code", "known_error": "In our tests on over 100 crystals, our DFT code's and VASP's mean charges of an element differed by 0.01 e in the median, and by about 0.3 e at most, in perchlorates, where our DFT code's match a calculation with all the electrons."}, "notes": ["Sites are numbered by element in the order of the structure's list, and are given only where an element's atoms differ by 0.05 e or more.", "A Bader charge is not an oxidation state: in a salt it's usually smaller, and in an alloy it also counts how the atoms share the space.", "Our own script averages the atoms' charges, and gives any maximum of the density on a bond between two like atoms of a non-metal or metalloid to those atoms.", "Electrons between the atoms, as in an electride, count as an atom's unless the density has a maximum there.", "The values leave out spin–orbit coupling."], "structure": {"cell": {"a": 4.291, "b": 12.8, "c": 6.063}, "sites": [["Hf", "2a", 0, 0, 0], ["Rh", "4l", 0, 0.5, 0.2588], ["Rh", "8n", 0, 0.1696, 0.2541], ["Zn", "2d", 0, 0, 0.5], ["Zn", "4i", 0, 0.3332, 0], ["Zn", "4j", 0, 0.3344, 0.5]], "relaxed_in": "r²SCAN", "starting_structure": "a calculated one from the Alexandria database"}, "values": {"mean_charges_e": {"Hf": 1.75, "Rh": -0.64, "Zn": 0.42}, "charges_of_unlike_sites_e": {"Rh1": -0.72, "Rh2": -0.6, "Zn1": 0.4, "Zn2": 0.39, "Zn3": 0.45}, "mean_basin_volumes_Å3": {"Hf": 11.6, "Rh": 16.8, "Zn": 10.8}}, "ground_state": {"method": "r²SCAN", "program": "our DFT code", "energy_above_hull_meV_per_atom": 0, "magnetic_order": "none"}, "run_times": {"this_property": ["Our DFT code, r²SCAN single point with Bader charges (12 atoms, 540 k-points): 57 s on 4 vCPUs (AMD EPYC)."]}}